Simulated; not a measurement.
{"material": "amorphous SiO₂/largely crystalline HfO₂ with an oxide layer of 50% Sn and 50% Zr", "family": "dipole layers between amorphous silica and largely crystalline hafnia", "design": {"dopant": "Zr", "codopant": "Sn", "share": 50}, "added_cations_1e14_per_cm2": {"Sn": 3.63, "Zr": 3.63}, "method": "Learned potentials made this structure. NEP89 quenched the two films, and PET-MAD relaxed them, and then, with every mass set to 25 u, melted the middle of the stack at 5000 K, held it at 3200 K for 4.5 ps, cooled it to 1400 K in 9 ps and then to 100 K, and relaxed it. r²SCAN at 500 eV (PAW, Γ point, dipole correction) then relaxed it for up to 12 steps, towards 0.12 eV/Å. Atoms tagged 0 stayed where the potentials put them, and those tagged 2 moved as one body. The undoped stacks' and crystalline oxides' values were calculated beforehand in the DFT code, with the same PAW files. A threshold shift is the vacuum step of a blank, which is the same stack with a layer of HfO₂, less this stack's.", "check_against_measurements": "This method missed its check: for six elements, differences between mean shifts were 0.32 V off, where 0.25 was allowed and predicting no change gives 0.44. That supports a large change's direction, and not its size. The other quantities are unchecked. No measured shift was compared for Sn. No measured shift was compared for Zr.", "limits": "There is no silicon channel, gate metal or fixed charge, and the layer was put at the interface by hand. The potentials have no explicit long-range electrostatics. PET-MAD's energies favour large dipoles more than r²SCAN's do, so it probably exaggerates differences between layers. The slab's free faces can set its gap. The melt's height is fixed by an assumed volume for each oxide, which the added thickness mostly repeats.", "note": "This is one small glass. Its step scatters from glass to glass by 0.6 to 1.2 V, depending on the layer, so only the mean of many is a prediction. A state's shares are as the DFT code divides it among the atoms, and another division would give other shares.", "zero_of_the_shifts": "The blank only adds HfO₂ to HfO₂, which should shift nothing, yet its vacuum step lies 0.26 ± 0.05 V from that of the stack with no layer, for an unknown cause. So the zero of these shifts is unsure by about that much, and those from the blank were mostly more negative than the measured ones. This layer's mean shift is negative from the blank and positive from the stack with no layer, so the calculation doesn't show which way it moves a threshold.", "threshold_shift_of_all_cells_V": {"mean": -0.092, "standard_error": 0.066, "cells": 121, "mean_from_the_stack_with_no_layer": 0.193}, "r2SCAN": {"vacuum_step_hafnia_less_silica_eV": -0.668, "slab_gap_eV": 0.493, "highest_filled_state_shares": {"O": 0.95, "Si": 0.0, "Hf": 0.05, "Zr": 0.0, "Sn": 0.0}, "lowest_empty_state_shares": {"O": 0.49, "Si": 0.01, "Hf": 0.01, "Zr": 0.0, "Sn": 0.48}, "threshold_shift_V": -0.079, "largest_force_left_eV_per_angstrom": 0.447, "dopants": {"Sn": {"effective_coordination_number": 4.64, "oxygen_bond_angstrom": 2.028, "share_of_its_oxygens_on_Si": 0.28, "share_of_its_oxygens_on_Hf": 0.61}, "Zr": {"effective_coordination_number": 4.82, "oxygen_bond_angstrom": 2.066, "share_of_its_oxygens_on_Si": 0.37, "share_of_its_oxygens_on_Hf": 0.58}}, "Si_O_Si_bridges": 41, "oxygens_on_one_Si": 14, "O_O_bonds": 0}, "structure_from_the_learned_potentials": {"cell_angstrom": [10.5, 10.5, 29.0], "elements": "O Si Si O Si Si O O O O O O O O Si Si O Si O O Si O Si O O O O O O O O O Si Si Si Si O Si O O O O O O O O O Si Si Si O O Si O Si Si Si O O Si O Si O O O O O O O O Si O O O O Hf O Hf Hf O O Hf O O Hf O O O O O O O O O Hf O O O O Hf Hf O Hf Hf Hf O O Hf O Hf O O Hf Hf Hf O Hf O Hf Hf O Hf O O O O O O O O O O O O Hf O O Hf O O Hf Hf O O O O O Zr O O O Zr O O O O Zr O Sn O Zr O Sn O O Sn Sn O", "tags": "001111010100100111101010100001111000001110011111100001000101111000001001212112212111211222221112121212211222212222211212111111122121111222211212111111111111111111111111", "positions_angstrom": [[3.792, 8.636, 7.599], [7.759, 6.128, 5.866], [9.878, 1.015, 9.369], [5.037, 9.919, 12.207], [10.458, 8.713, 8.817], [1.051, 9.859, 11.136], [2.529, 9.743, 5.67], [4.008, 5.271, 9.78], [0.84, 8.974, 7.473], [9.637, 7.342, 8.896], [9.82, 1.981, 8.002], [0.315, 0.647, 5.982], [0.789, 0.715, 10.22], [5.934, 2.507, 5.576], [5.158, 8.145, 8.34], [5.0, 9.929, 10.603], [6.905, 5.074, 14.112], [3.192, 1.138, 9.047], [3.018, 1.739, 12.783], [5.305, 6.587, 7.958], [0.265, 9.154, 13.682], [7.894, 6.068, 7.477], [4.66, 5.22, 11.292], [7.062, 10.428, 5.53], [6.546, 3.05, 9.635], [6.581, 5.103, 5.418], [7.075, 1.338, 7.728], [5.059, 8.904, 5.293], [7.426, 7.683, 5.457], [5.236, 8.46, 9.916], [2.309, 9.678, 12.112], [6.155, 0.472, 10.12], [7.36, 4.18, 10.511], [0.003, 4.905, 6.005], [1.467, 10.311, 6.755], [2.9, 5.617, 5.799], [6.392, 8.9, 7.598], [5.436, 4.038, 5.883], [4.315, 3.724, 11.798], [9.274, 8.851, 17.743], [10.048, 2.204, 13.024], [0.161, 3.307, 5.852], [8.515, 2.015, 5.679], [6.282, 5.3, 11.024], [8.94, 1.598, 10.524], [8.016, 3.504, 11.829], [2.899, 2.377, 10.051], [8.738, 2.05, 12.105], [6.101, 1.625, 8.979], [7.073, 1.446, 6.109], [10.377, 5.223, 7.604], [4.625, 1.343, 8.307], [3.629, 8.592, 5.963], [8.56, 4.951, 9.669], [6.535, 8.962, 5.959], [9.963, 1.967, 6.382], [4.356, 5.309, 8.223], [0.794, 6.095, 19.76], [9.2, 5.596, 5.284], [2.937, 2.882, 11.628], [3.537, 10.358, 9.988], [6.528, 4.78, 15.635], [9.452, 9.999, 8.908], [1.372, 5.433, 5.331], [4.016, 4.548, 5.212], [2.956, 5.472, 7.424], [5.168, 4.098, 7.498], [2.117, 0.875, 7.828], [10.325, 9.68, 12.204], [3.246, 7.139, 5.391], [9.157, 5.873, 8.457], [9.924, 4.951, 14.149], [4.257, 7.404, 23.788], [4.498, 5.122, 18.071], [0.759, 10.218, 23.743], [5.874, 8.072, 19.687], [4.243, 9.181, 20.069], [0.759, 3.598, 22.253], [4.259, 8.85, 22.266], [7.75, 3.977, 20.032], [6.011, 5.013, 21.772], [3.409, 4.572, 16.414], [7.749, 8.886, 20.16], [4.021, 9.891, 17.158], [4.258, 3.597, 22.255], [8.305, 0.739, 16.011], [3.725, 8.63, 14.454], [6.01, 10.263, 21.782], [0.758, 4.963, 23.728], [7.756, 10.217, 23.742], [7.761, 4.964, 23.728], [2.509, 5.012, 21.772], [0.622, 3.304, 15.768], [1.141, 10.205, 14.629], [0.616, 7.394, 18.154], [7.756, 2.16, 23.784], [10.403, 1.17, 17.438], [7.756, 7.404, 23.787], [2.638, 7.454, 18.624], [6.007, 6.259, 23.358], [8.263, 2.146, 17.502], [4.256, 2.158, 23.786], [0.759, 8.851, 22.268], [2.878, 5.547, 19.619], [9.692, 4.734, 19.653], [2.509, 2.483, 21.971], [9.509, 7.737, 21.976], [7.758, 8.85, 22.267], [9.507, 10.263, 21.786], [5.845, 4.843, 19.603], [6.007, 7.736, 21.975], [2.508, 10.264, 21.784], [9.508, 6.258, 23.358], [9.507, 1.016, 23.367], [2.508, 6.259, 23.358], [0.688, 9.103, 19.916], [7.795, 7.263, 17.292], [0.758, 2.16, 23.783], [9.323, 9.978, 19.624], [6.008, 1.012, 23.365], [1.29, 9.188, 17.274], [10.349, 10.122, 16.259], [8.542, 1.175, 19.215], [4.168, 3.872, 20.214], [9.789, 3.594, 17.94], [9.341, 9.267, 14.559], [6.267, 6.263, 16.375], [9.507, 2.484, 21.973], [4.262, 10.216, 23.74], [2.128, 4.416, 18.055], [4.259, 4.963, 23.728], [0.912, 6.285, 16.567], [9.338, 6.138, 18.134], [2.297, 1.0, 18.944], [4.931, 8.16, 16.074], [9.509, 5.012, 21.771], [6.006, 2.484, 21.972], [7.757, 3.599, 22.254], [2.509, 7.738, 21.976], [0.677, 3.419, 20.088], [9.929, 4.98, 16.242], [2.508, 1.014, 23.366], [7.001, 6.46, 19.067], [0.758, 7.404, 23.787], [1.014, 7.704, 13.674], [8.77, 6.637, 15.666], [3.114, 2.434, 16.712], [1.341, 2.515, 18.145], [7.769, 0.975, 12.868], [5.192, 3.862, 15.761], [4.651, 6.506, 20.171], [2.814, 6.754, 13.894], [6.277, 1.893, 17.692], [3.766, 6.522, 15.73], [1.63, 3.782, 11.952], [2.428, 4.818, 14.458], [7.325, 10.418, 14.478], [5.291, 0.622, 14.886], [4.713, 1.283, 16.707], [6.16, 8.516, 17.76], [3.564, 10.417, 13.454], [0.983, 8.649, 10.063], [0.822, 3.58, 13.765], [6.568, 8.648, 15.068], [3.989, 6.304, 12.295], [2.668, 9.564, 18.838], [8.421, 6.334, 13.562], [7.803, 4.037, 16.429]]}, "structure_after_r2SCAN": {"cell_angstrom": [10.5, 10.5, 29.0], "elements": "O Si Si O Si Si O O O O O O O O Si Si O Si O O Si O Si O O O O O O O O O Si Si Si Si O Si O O O O O O O O O Si Si Si O O Si O Si Si Si O O Si O Si O O O O O O O O Si O O O O Hf O Hf Hf O O Hf O O Hf O O O O O O O O O Hf O O O O Hf Hf O Hf Hf Hf O O Hf O Hf O O Hf Hf Hf O Hf O Hf Hf O Hf O O O O O O O O O O O O Hf O O Hf O O Hf Hf O O O O O Zr O O O Zr O O O O Zr O Sn O Zr O Sn O O Sn Sn O", "tags": "001111010100100111101010100001111000001110011111100001000101111000001001212112212111211222221112121212211222212222211212111111122121111222211212111111111111111111111111", "positions_angstrom": [[3.792, 8.636, 7.599], [7.759, 6.128, 5.866], [9.768, 0.996, 9.31], [4.883, 10.011, 12.212], [10.428, 8.709, 8.784], [0.874, 9.904, 11.081], [2.529, 9.743, 5.67], [4.052, 5.221, 9.782], [0.84, 8.974, 7.473], [9.617, 7.333, 8.922], [9.82, 1.981, 8.002], [0.315, 0.647, 5.982], [0.642, 0.767, 10.192], [5.934, 2.507, 5.576], [5.158, 8.145, 8.34], [4.953, 9.917, 10.599], [6.31, 4.579, 13.744], [3.196, 1.1, 9.017], [2.594, 1.9, 12.839], [5.305, 6.587, 7.958], [-0.059, 9.089, 13.52], [7.894, 6.068, 7.477], [4.61, 5.168, 11.316], [7.062, 10.428, 5.53], [6.474, 3.045, 9.628], [6.581, 5.103, 5.418], [7.075, 1.338, 7.728], [5.059, 8.904, 5.293], [7.426, 7.683, 5.457], [5.238, 8.449, 9.93], [2.116, 9.833, 12.065], [6.122, 0.455, 10.127], [7.307, 4.168, 10.42], [0.003, 4.905, 6.005], [1.467, 10.311, 6.755], [2.9, 5.617, 5.799], [6.392, 8.9, 7.598], [5.436, 4.038, 5.883], [4.238, 3.665, 11.787], [8.985, 8.458, 17.342], [10.0, 1.97, 12.752], [0.161, 3.307, 5.852], [8.515, 2.015, 5.679], [6.289, 5.272, 11.101], [8.715, 1.57, 10.391], [7.996, 3.509, 11.797], [2.888, 2.321, 10.012], [8.616, 1.895, 11.992], [6.088, 1.588, 8.969], [7.073, 1.446, 6.109], [10.377, 5.223, 7.604], [4.625, 1.343, 8.307], [3.629, 8.592, 5.963], [8.532, 4.942, 9.668], [6.535, 8.962, 5.959], [9.963, 1.967, 6.382], [4.356, 5.309, 8.223], [0.462, 5.776, 19.426], [9.2, 5.596, 5.284], [2.81, 2.924, 11.516], [3.508, 10.315, 9.951], [6.035, 4.467, 15.378], [9.387, 9.973, 8.85], [1.372, 5.433, 5.331], [4.016, 4.548, 5.212], [2.956, 5.472, 7.424], [5.168, 4.098, 7.498], [2.117, 0.875, 7.828], [10.073, 9.639, 12.034], [3.246, 7.139, 5.391], [9.157, 5.873, 8.457], [9.853, 4.577, 13.768], [3.978, 6.913, 23.359], [4.145, 4.819, 17.667], [0.481, 9.728, 23.314], [5.626, 7.579, 19.324], [4.008, 8.708, 19.656], [0.48, 3.108, 21.824], [3.981, 8.359, 21.837], [7.513, 3.47, 19.413], [5.733, 4.523, 21.343], [2.926, 4.383, 16.11], [7.535, 8.36, 19.728], [3.794, 9.656, 16.938], [3.98, 3.107, 21.826], [7.895, 0.605, 15.963], [3.415, 8.583, 14.227], [5.732, 9.773, 21.353], [0.48, 4.473, 23.299], [7.478, 9.727, 23.314], [7.482, 4.474, 23.299], [2.231, 4.522, 21.343], [0.512, 3.05, 15.453], [0.774, 10.133, 14.5], [0.352, 7.086, 17.819], [7.478, 1.669, 23.355], [10.048, 0.69, 17.584], [7.478, 6.914, 23.358], [2.338, 7.099, 18.3], [5.729, 5.769, 22.929], [7.802, 1.972, 17.556], [3.978, 1.667, 23.357], [0.48, 8.361, 21.84], [2.588, 5.222, 19.321], [9.436, 4.413, 19.261], [2.231, 1.993, 21.542], [9.23, 7.246, 21.548], [7.48, 8.36, 21.838], [9.229, 9.773, 21.358], [5.502, 4.291, 19.101], [5.729, 7.246, 21.546], [2.23, 9.774, 21.355], [9.229, 5.768, 22.929], [9.228, 0.526, 22.938], [2.23, 5.769, 22.929], [0.398, 8.713, 19.515], [7.492, 6.877, 16.883], [0.48, 1.67, 23.354], [8.989, 9.631, 19.255], [5.73, 0.522, 22.936], [1.031, 8.885, 16.953], [10.014, 9.873, 16.118], [7.895, 0.687, 19.003], [3.84, 3.42, 19.761], [9.497, 3.239, 17.529], [8.995, 9.151, 14.36], [5.924, 6.038, 15.878], [9.229, 1.994, 21.544], [3.984, 9.725, 23.311], [1.755, 4.103, 17.793], [3.981, 4.473, 23.3], [0.725, 5.924, 16.2], [9.094, 5.795, 17.668], [2.17, 0.69, 18.608], [4.635, 8.0, 15.803], [9.231, 4.522, 21.342], [5.728, 1.994, 21.543], [7.479, 3.108, 21.825], [2.231, 7.248, 21.547], [0.343, 3.018, 19.687], [9.766, 4.634, 15.932], [2.23, 0.524, 22.937], [6.693, 5.967, 18.545], [0.48, 6.914, 23.358], [0.703, 7.652, 13.456], [8.473, 6.18, 15.118], [2.733, 2.17, 16.42], [1.072, 2.155, 17.879], [7.556, 1.004, 12.799], [4.686, 3.616, 15.426], [4.401, 6.026, 19.796], [2.503, 6.681, 13.682], [5.757, 2.076, 17.672], [3.397, 6.415, 15.488], [1.493, 3.854, 11.632], [2.195, 4.704, 14.116], [6.993, 10.343, 14.365], [5.008, 0.569, 14.848], [4.345, 1.106, 16.696], [5.949, 8.159, 17.421], [3.353, 10.432, 13.441], [0.951, 8.688, 10.028], [0.908, 3.208, 13.46], [6.246, 8.543, 14.766], [3.918, 6.281, 12.246], [2.365, 9.222, 18.622], [8.074, 5.193, 13.399], [7.382, 3.801, 16.068]]}, "run_times": ["melt and quench of 2 cells with the learned potential PET-MAD, 64 runs (168 atoms): 2,034 to 7,077 s each on 4 vCPUs (AMD EPYC, Intel Xeon).", "r²SCAN relaxation, 127 runs (168 atoms): 129 to 1,223 s each on 16 vCPUs (AMD EPYC, Intel Xeon).", "HSE06 single point, 4 runs (168 atoms): 592 to 696 s each on 16 vCPUs (AMD EPYC, Intel Xeon)."]}